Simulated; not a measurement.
{"series": "X–H + HF → X–F + H₂ (X is the site's own atom), at the dangling bond that H113 leaves in a stack of SiO₂ on Si(001) (model 3), and in stacks of the same bonding, by the channel's share of Ge", "what_changes": "the channel's share of Ge", "about": "These values are gathered from the members' own records, and the series may have further members that aren't given here. A pair of members is compared in the methods that have both. The methods disagree on it if two put it in opposite orders, each by more than any stated margin, and it's otherwise too close to tell if one is within that margin. Signs are counted likewise. A percentage is null where the mean size is within the margin. Agreement between methods doesn't show that they're right.", "quantities": [{"quantity": "the barrier from the start, in eV", "methods_and_checks": [{"for": ["0%: a dangling bond on Si, backed by three O, with Si"], "about": "Plane-wave PAW DFT, with waves that fade out about a cutoff of 510 eV and end at 561, the one k-point (¼, ¼, ¼) and 0.01 eV of Gaussian smearing. A learned potential proposed each route, and r²SCAN and HSE06 each relaxed its ends and its elastic band, unless a member's note says otherwise. The other hybrids are single points on HSE06's path, and the other functionals on r²SCAN's. Each member has its own lowest route, so the partner atoms can differ, as well as what the series changes. A route has a start and an end. Each is this route's own local minimum, with the reactants or the products side by side, and their lowest form can lie well under it. A site alone was relaxed once from the clean stack's structure, with no search for lower forms. Against 10 measured activation energies of H₂'s reaction with dangling bonds and of the H's loss, with zero-point terms, HSE06 was 0.35 eV off on average (16% of their size). That missed our marks, but beat predicting no change between like cases. The others' mean misses were: HISS 0.36 eV (17%), r²SCAN 0.39 eV (18%). At the Si and Ge of a channel, its barriers counted from H₂ in the gas were on average 0.33 eV too low (21%), and its energies to free an H atom 0.48 eV too high (18%). Some of the measured barriers count from H₂ dissolved in the oxide, which could move that first error by 0.1 eV (6%) either way. Those are all in Si, SiGe, SiC or SiO₂, and no other material's, passivant's or step's energy was checked. On SiO₂ on Si(001) (model 3): The disorder of so small a cell leaves a built-in field of about 0.5 V/nm in the film, in HSE06, which shifts its levels with depth."}, {"for": ["25%: a dangling bond on Si, backed by three O, with Si₀.₇₅Ge₀.₂₅"], "about": "Plane-wave PAW DFT, with waves that fade out about a cutoff of 510 eV and end at 561, the one k-point (¼, ¼, ¼) and 0.01 eV of Gaussian smearing. A learned potential proposed each route, and r²SCAN and HSE06 each relaxed its ends and its elastic band, unless a member's note says otherwise. The other hybrids are single points on HSE06's path, and the other functionals on r²SCAN's. Each member has its own lowest route, so the partner atoms can differ, as well as what the series changes. A route has a start and an end. Each is this route's own local minimum, with the reactants or the products side by side, and their lowest form can lie well under it. A site alone was relaxed once from the clean stack's structure, with no search for lower forms. Against 10 measured activation energies of H₂'s reaction with dangling bonds and of the H's loss, with zero-point terms, HSE06 was 0.35 eV off on average (16% of their size). That missed our marks, but beat predicting no change between like cases. The others' mean misses were: HISS 0.36 eV (17%), r²SCAN 0.39 eV (18%). At the Si and Ge of a channel, its barriers counted from H₂ in the gas were on average 0.33 eV too low (21%), and its energies to free an H atom 0.48 eV too high (18%). Some of the measured barriers count from H₂ dissolved in the oxide, which could move that first error by 0.1 eV (6%) either way. Those are all in Si, SiGe, SiC or SiO₂, and no other material's, passivant's or step's energy was checked. On SiO₂ on strained Si₀.₇₅Ge₀.₂₅(001): The disorder of so small a cell leaves a built-in field of about 0.5 V/nm in the film, in HSE06, which shifts its levels with depth. The alloy's order has two planes of pure Si and two of half Ge in turn, which a trend with depth will follow. The three planes beside interface 2 have no Ge."}, {"for": ["50%: a dangling bond on Si, backed by three O, with Si₀.₅Ge₀.₅"], "about": "Plane-wave PAW DFT, with waves that fade out about a cutoff of 510 eV and end at 561, the one k-point (¼, ¼, ¼) and 0.01 eV of Gaussian smearing. A learned potential proposed each route, and r²SCAN and HSE06 each relaxed its ends and its elastic band, unless a member's note says otherwise. The other hybrids are single points on HSE06's path, and the other functionals on r²SCAN's. Each member has its own lowest route, so the partner atoms can differ, as well as what the series changes. A route has a start and an end. Each is this route's own local minimum, with the reactants or the products side by side, and their lowest form can lie well under it. A site alone was relaxed once from the clean stack's structure, with no search for lower forms. Against 10 measured activation energies of H₂'s reaction with dangling bonds and of the H's loss, with zero-point terms, HSE06 was 0.35 eV off on average (16% of their size). That missed our marks, but beat predicting no change between like cases. The others' mean misses were: HISS 0.36 eV (17%), r²SCAN 0.39 eV (18%). At the Si and Ge of a channel, its barriers counted from H₂ in the gas were on average 0.33 eV too low (21%), and its energies to free an H atom 0.48 eV too high (18%). Some of the measured barriers count from H₂ dissolved in the oxide, which could move that first error by 0.1 eV (6%) either way. Those are all in Si, SiGe, SiC or SiO₂, and no other material's, passivant's or step's energy was checked. On SiO₂ on strained Si₀.₅Ge₀.₅(001): The disorder of so small a cell leaves a built-in field of about 0.5 V/nm in the film, in HSE06, which shifts its levels with depth."}], "members": [{"member": "0%: a dangling bond on Si, backed by three O, with Si", "note": "In HSE06 the path passes a well of at least 0.41 eV, so it is more than one step, and only one of its tops was climbed. In r²SCAN the path passes a well of at least 0.38 eV, so it is more than one step, and only one of its tops was climbed.", "HSE06": 1.74, "HISS": 1.87, "r²SCAN": 1.62, "r²SCAN+rVV10": 1.61, "RPBE": 1.56}, {"member": "25%: a dangling bond on Si, backed by three O, with Si₀.₇₅Ge₀.₂₅", "note": "In r²SCAN another route's end, with the products placed otherwise, lies 0.08 eV under this one's, so the barrier from there is that much higher.", "HSE06": 1.74, "HISS": 1.88, "r²SCAN": 1.62, "r²SCAN+rVV10": 1.61, "RPBE": 1.55}, {"member": "50%: a dangling bond on Si, backed by three O, with Si₀.₅Ge₀.₅", "note": "In r²SCAN another route's start, with the reactants placed otherwise, lies 0.44 eV under this one's, so the barrier from there is that much higher.", "HSE06": 1.19, "HISS": 1.29, "r²SCAN": 1.16, "r²SCAN+rVV10": 1.17, "RPBE": 1.06}], "agreement": {"margin": 0.05, "all methods": {"on_each_member's_sign": {"agree": 3, "disagree": 0}, "on_each_pair's_order": {"agree": 2, "disagree": 0, "too_close_to_tell": 1}}, "HISS against HSE06": {"on_each_member's_sign": {"agree": 3, "disagree": 0}, "on_each_pair's_order": {"agree": 2, "disagree": 0, "too_close_to_tell": 1}, "mean_difference": 0.123, "mean_absolute_difference_as_percent_of_the_mean_size": 7.9, "mean_absolute_difference_in_changes_between_members_as_percent_of_their_mean_size": 7.3}, "r²SCAN against HSE06": {"on_each_member's_sign": {"agree": 3, "disagree": 0}, "on_each_pair's_order": {"agree": 2, "disagree": 0, "too_close_to_tell": 1}, "mean_difference": -0.09, "mean_absolute_difference_as_percent_of_the_mean_size": 5.8, "mean_absolute_difference_in_changes_between_members_as_percent_of_their_mean_size": 16.4}, "r²SCAN+rVV10 against HSE06": {"on_each_member's_sign": {"agree": 3, "disagree": 0}, "on_each_pair's_order": {"agree": 2, "disagree": 0, "too_close_to_tell": 1}, "mean_difference": -0.0933, "mean_absolute_difference_as_percent_of_the_mean_size": 6.0, "mean_absolute_difference_in_changes_between_members_as_percent_of_their_mean_size": 20.0}, "RPBE against HSE06": {"on_each_member's_sign": {"agree": 3, "disagree": 0}, "on_each_pair's_order": {"agree": 2, "disagree": 0, "too_close_to_tell": 1}, "mean_difference": -0.167, "mean_absolute_difference_as_percent_of_the_mean_size": 10.7, "mean_absolute_difference_in_changes_between_members_as_percent_of_their_mean_size": 10.9}}}, {"quantity": "the reverse barrier, in eV", "methods_and_checks": [{"for": ["0%: a dangling bond on Si, backed by three O, with Si"], "about": "Plane-wave PAW DFT, with waves that fade out about a cutoff of 510 eV and end at 561, the one k-point (¼, ¼, ¼) and 0.01 eV of Gaussian smearing. A learned potential proposed each route, and r²SCAN and HSE06 each relaxed its ends and its elastic band, unless a member's note says otherwise. The other hybrids are single points on HSE06's path, and the other functionals on r²SCAN's. Each member has its own lowest route, so the partner atoms can differ, as well as what the series changes. A route has a start and an end. Each is this route's own local minimum, with the reactants or the products side by side, and their lowest form can lie well under it. A site alone was relaxed once from the clean stack's structure, with no search for lower forms. Against 10 measured activation energies of H₂'s reaction with dangling bonds and of the H's loss, with zero-point terms, HSE06 was 0.35 eV off on average (16% of their size). That missed our marks, but beat predicting no change between like cases. The others' mean misses were: HISS 0.36 eV (17%), r²SCAN 0.39 eV (18%). At the Si and Ge of a channel, its barriers counted from H₂ in the gas were on average 0.33 eV too low (21%), and its energies to free an H atom 0.48 eV too high (18%). Some of the measured barriers count from H₂ dissolved in the oxide, which could move that first error by 0.1 eV (6%) either way. Those are all in Si, SiGe, SiC or SiO₂, and no other material's, passivant's or step's energy was checked. On SiO₂ on Si(001) (model 3): The disorder of so small a cell leaves a built-in field of about 0.5 V/nm in the film, in HSE06, which shifts its levels with depth."}, {"for": ["25%: a dangling bond on Si, backed by three O, with Si₀.₇₅Ge₀.₂₅"], "about": "Plane-wave PAW DFT, with waves that fade out about a cutoff of 510 eV and end at 561, the one k-point (¼, ¼, ¼) and 0.01 eV of Gaussian smearing. A learned potential proposed each route, and r²SCAN and HSE06 each relaxed its ends and its elastic band, unless a member's note says otherwise. The other hybrids are single points on HSE06's path, and the other functionals on r²SCAN's. Each member has its own lowest route, so the partner atoms can differ, as well as what the series changes. A route has a start and an end. Each is this route's own local minimum, with the reactants or the products side by side, and their lowest form can lie well under it. A site alone was relaxed once from the clean stack's structure, with no search for lower forms. Against 10 measured activation energies of H₂'s reaction with dangling bonds and of the H's loss, with zero-point terms, HSE06 was 0.35 eV off on average (16% of their size). That missed our marks, but beat predicting no change between like cases. The others' mean misses were: HISS 0.36 eV (17%), r²SCAN 0.39 eV (18%). At the Si and Ge of a channel, its barriers counted from H₂ in the gas were on average 0.33 eV too low (21%), and its energies to free an H atom 0.48 eV too high (18%). Some of the measured barriers count from H₂ dissolved in the oxide, which could move that first error by 0.1 eV (6%) either way. Those are all in Si, SiGe, SiC or SiO₂, and no other material's, passivant's or step's energy was checked. On SiO₂ on strained Si₀.₇₅Ge₀.₂₅(001): The disorder of so small a cell leaves a built-in field of about 0.5 V/nm in the film, in HSE06, which shifts its levels with depth. The alloy's order has two planes of pure Si and two of half Ge in turn, which a trend with depth will follow. The three planes beside interface 2 have no Ge."}, {"for": ["50%: a dangling bond on Si, backed by three O, with Si₀.₅Ge₀.₅"], "about": "Plane-wave PAW DFT, with waves that fade out about a cutoff of 510 eV and end at 561, the one k-point (¼, ¼, ¼) and 0.01 eV of Gaussian smearing. A learned potential proposed each route, and r²SCAN and HSE06 each relaxed its ends and its elastic band, unless a member's note says otherwise. The other hybrids are single points on HSE06's path, and the other functionals on r²SCAN's. Each member has its own lowest route, so the partner atoms can differ, as well as what the series changes. A route has a start and an end. Each is this route's own local minimum, with the reactants or the products side by side, and their lowest form can lie well under it. A site alone was relaxed once from the clean stack's structure, with no search for lower forms. Against 10 measured activation energies of H₂'s reaction with dangling bonds and of the H's loss, with zero-point terms, HSE06 was 0.35 eV off on average (16% of their size). That missed our marks, but beat predicting no change between like cases. The others' mean misses were: HISS 0.36 eV (17%), r²SCAN 0.39 eV (18%). At the Si and Ge of a channel, its barriers counted from H₂ in the gas were on average 0.33 eV too low (21%), and its energies to free an H atom 0.48 eV too high (18%). Some of the measured barriers count from H₂ dissolved in the oxide, which could move that first error by 0.1 eV (6%) either way. Those are all in Si, SiGe, SiC or SiO₂, and no other material's, passivant's or step's energy was checked. On SiO₂ on strained Si₀.₅Ge₀.₅(001): The disorder of so small a cell leaves a built-in field of about 0.5 V/nm in the film, in HSE06, which shifts its levels with depth."}], "members": [{"member": "0%: a dangling bond on Si, backed by three O, with Si", "note": "In HSE06 the path passes a well of at least 0.41 eV, so it is more than one step, and only one of its tops was climbed. In r²SCAN the path passes a well of at least 0.38 eV, so it is more than one step, and only one of its tops was climbed.", "HSE06": 2.58, "HISS": 2.77, "r²SCAN": 2.57, "r²SCAN+rVV10": 2.56, "RPBE": 2.41}, {"member": "25%: a dangling bond on Si, backed by three O, with Si₀.₇₅Ge₀.₂₅", "note": "In r²SCAN another route's end, with the products placed otherwise, lies 0.08 eV under this one's, so the barrier from there is that much higher.", "HSE06": 2.58, "HISS": 2.77, "r²SCAN": 2.57, "r²SCAN+rVV10": 2.56, "RPBE": 2.41}, {"member": "50%: a dangling bond on Si, backed by three O, with Si₀.₅Ge₀.₅", "note": "In r²SCAN another route's start, with the reactants placed otherwise, lies 0.44 eV under this one's, so the barrier from there is that much higher.", "HSE06": 2.68, "HISS": 2.84, "r²SCAN": 2.63, "r²SCAN+rVV10": 2.61, "RPBE": 2.67}], "agreement": {"margin": 0.05, "all methods": {"on_each_member's_sign": {"agree": 3, "disagree": 0}, "on_each_pair's_order": {"agree": 0, "disagree": 0, "too_close_to_tell": 3}}, "HISS against HSE06": {"on_each_member's_sign": {"agree": 3, "disagree": 0}, "on_each_pair's_order": {"agree": 2, "disagree": 0, "too_close_to_tell": 1}, "mean_difference": 0.18, "mean_absolute_difference_as_percent_of_the_mean_size": 6.9, "mean_absolute_difference_in_changes_between_members_as_percent_of_their_mean_size": 30.0}, "r²SCAN against HSE06": {"on_each_member's_sign": {"agree": 3, "disagree": 0}, "on_each_pair's_order": {"agree": 2, "disagree": 0, "too_close_to_tell": 1}, "mean_difference": -0.0233, "mean_absolute_difference_as_percent_of_the_mean_size": 0.9, "mean_absolute_difference_in_changes_between_members_as_percent_of_their_mean_size": 40.0}, "r²SCAN+rVV10 against HSE06": {"on_each_member's_sign": {"agree": 3, "disagree": 0}, "on_each_pair's_order": {"agree": 0, "disagree": 0, "too_close_to_tell": 3}, "mean_difference": -0.0367, "mean_absolute_difference_as_percent_of_the_mean_size": 1.4, "mean_absolute_difference_in_changes_between_members_as_percent_of_their_mean_size": 50.0}, "RPBE against HSE06": {"on_each_member's_sign": {"agree": 3, "disagree": 0}, "on_each_pair's_order": {"agree": 2, "disagree": 0, "too_close_to_tell": 1}, "mean_difference": -0.117, "mean_absolute_difference_as_percent_of_the_mean_size": 4.5, "mean_absolute_difference_in_changes_between_members_as_percent_of_their_mean_size": 160.0}}}, {"quantity": "the reaction energy, in eV", "methods_and_checks": [{"for": ["0%: a dangling bond on Si, backed by three O, with Si"], "about": "Plane-wave PAW DFT, with waves that fade out about a cutoff of 510 eV and end at 561, the one k-point (¼, ¼, ¼) and 0.01 eV of Gaussian smearing. A learned potential proposed each route, and r²SCAN and HSE06 each relaxed its ends and its elastic band, unless a member's note says otherwise. The other hybrids are single points on HSE06's path, and the other functionals on r²SCAN's. Each member has its own lowest route, so the partner atoms can differ, as well as what the series changes. A route has a start and an end. Each is this route's own local minimum, with the reactants or the products side by side, and their lowest form can lie well under it. A site alone was relaxed once from the clean stack's structure, with no search for lower forms. Against 10 measured activation energies of H₂'s reaction with dangling bonds and of the H's loss, with zero-point terms, HSE06 was 0.35 eV off on average (16% of their size). That missed our marks, but beat predicting no change between like cases. The others' mean misses were: HISS 0.36 eV (17%), r²SCAN 0.39 eV (18%). At the Si and Ge of a channel, its barriers counted from H₂ in the gas were on average 0.33 eV too low (21%), and its energies to free an H atom 0.48 eV too high (18%). Some of the measured barriers count from H₂ dissolved in the oxide, which could move that first error by 0.1 eV (6%) either way. Those are all in Si, SiGe, SiC or SiO₂, and no other material's, passivant's or step's energy was checked. On SiO₂ on Si(001) (model 3): The disorder of so small a cell leaves a built-in field of about 0.5 V/nm in the film, in HSE06, which shifts its levels with depth."}, {"for": ["25%: a dangling bond on Si, backed by three O, with Si₀.₇₅Ge₀.₂₅"], "about": "Plane-wave PAW DFT, with waves that fade out about a cutoff of 510 eV and end at 561, the one k-point (¼, ¼, ¼) and 0.01 eV of Gaussian smearing. A learned potential proposed each route, and r²SCAN and HSE06 each relaxed its ends and its elastic band, unless a member's note says otherwise. The other hybrids are single points on HSE06's path, and the other functionals on r²SCAN's. Each member has its own lowest route, so the partner atoms can differ, as well as what the series changes. A route has a start and an end. Each is this route's own local minimum, with the reactants or the products side by side, and their lowest form can lie well under it. A site alone was relaxed once from the clean stack's structure, with no search for lower forms. Against 10 measured activation energies of H₂'s reaction with dangling bonds and of the H's loss, with zero-point terms, HSE06 was 0.35 eV off on average (16% of their size). That missed our marks, but beat predicting no change between like cases. The others' mean misses were: HISS 0.36 eV (17%), r²SCAN 0.39 eV (18%). At the Si and Ge of a channel, its barriers counted from H₂ in the gas were on average 0.33 eV too low (21%), and its energies to free an H atom 0.48 eV too high (18%). Some of the measured barriers count from H₂ dissolved in the oxide, which could move that first error by 0.1 eV (6%) either way. Those are all in Si, SiGe, SiC or SiO₂, and no other material's, passivant's or step's energy was checked. On SiO₂ on strained Si₀.₇₅Ge₀.₂₅(001): The disorder of so small a cell leaves a built-in field of about 0.5 V/nm in the film, in HSE06, which shifts its levels with depth. The alloy's order has two planes of pure Si and two of half Ge in turn, which a trend with depth will follow. The three planes beside interface 2 have no Ge."}, {"for": ["50%: a dangling bond on Si, backed by three O, with Si₀.₅Ge₀.₅"], "about": "Plane-wave PAW DFT, with waves that fade out about a cutoff of 510 eV and end at 561, the one k-point (¼, ¼, ¼) and 0.01 eV of Gaussian smearing. A learned potential proposed each route, and r²SCAN and HSE06 each relaxed its ends and its elastic band, unless a member's note says otherwise. The other hybrids are single points on HSE06's path, and the other functionals on r²SCAN's. Each member has its own lowest route, so the partner atoms can differ, as well as what the series changes. A route has a start and an end. Each is this route's own local minimum, with the reactants or the products side by side, and their lowest form can lie well under it. A site alone was relaxed once from the clean stack's structure, with no search for lower forms. Against 10 measured activation energies of H₂'s reaction with dangling bonds and of the H's loss, with zero-point terms, HSE06 was 0.35 eV off on average (16% of their size). That missed our marks, but beat predicting no change between like cases. The others' mean misses were: HISS 0.36 eV (17%), r²SCAN 0.39 eV (18%). At the Si and Ge of a channel, its barriers counted from H₂ in the gas were on average 0.33 eV too low (21%), and its energies to free an H atom 0.48 eV too high (18%). Some of the measured barriers count from H₂ dissolved in the oxide, which could move that first error by 0.1 eV (6%) either way. Those are all in Si, SiGe, SiC or SiO₂, and no other material's, passivant's or step's energy was checked. On SiO₂ on strained Si₀.₅Ge₀.₅(001): The disorder of so small a cell leaves a built-in field of about 0.5 V/nm in the film, in HSE06, which shifts its levels with depth."}], "members": [{"member": "0%: a dangling bond on Si, backed by three O, with Si", "note": "In HSE06 the path passes a well of at least 0.41 eV, so it is more than one step, and only one of its tops was climbed. In r²SCAN the path passes a well of at least 0.38 eV, so it is more than one step, and only one of its tops was climbed.", "HSE06": -0.84, "HISS": -0.89, "r²SCAN": -0.95, "r²SCAN+rVV10": -0.95, "RPBE": -0.86}, {"member": "25%: a dangling bond on Si, backed by three O, with Si₀.₇₅Ge₀.₂₅", "note": "In r²SCAN another route's end, with the products placed otherwise, lies 0.08 eV under this one's, so the barrier from there is that much higher.", "HSE06": -0.85, "HISS": -0.9, "r²SCAN": -0.96, "r²SCAN+rVV10": -0.96, "RPBE": -0.86}, {"member": "50%: a dangling bond on Si, backed by three O, with Si₀.₅Ge₀.₅", "note": "In r²SCAN another route's start, with the reactants placed otherwise, lies 0.44 eV under this one's, so the barrier from there is that much higher.", "HSE06": -1.48, "HISS": -1.55, "r²SCAN": -1.48, "r²SCAN+rVV10": -1.44, "RPBE": -1.61}], "agreement": {"margin": 0.05, "all methods": {"on_each_member's_sign": {"agree": 3, "disagree": 0}, "on_each_pair's_order": {"agree": 2, "disagree": 0, "too_close_to_tell": 1}}, "HISS against HSE06": {"on_each_member's_sign": {"agree": 3, "disagree": 0}, "on_each_pair's_order": {"agree": 2, "disagree": 0, "too_close_to_tell": 1}, "mean_difference": -0.0567, "mean_absolute_difference_as_percent_of_the_mean_size": 5.4, "mean_absolute_difference_in_changes_between_members_as_percent_of_their_mean_size": 3.1}, "r²SCAN against HSE06": {"on_each_member's_sign": {"agree": 3, "disagree": 0}, "on_each_pair's_order": {"agree": 2, "disagree": 0, "too_close_to_tell": 1}, "mean_difference": -0.0733, "mean_absolute_difference_as_percent_of_the_mean_size": 6.9, "mean_absolute_difference_in_changes_between_members_as_percent_of_their_mean_size": 17.2}, "r²SCAN+rVV10 against HSE06": {"on_each_member's_sign": {"agree": 3, "disagree": 0}, "on_each_pair's_order": {"agree": 2, "disagree": 0, "too_close_to_tell": 1}, "mean_difference": -0.06, "mean_absolute_difference_as_percent_of_the_mean_size": 8.2, "mean_absolute_difference_in_changes_between_members_as_percent_of_their_mean_size": 23.4}, "RPBE against HSE06": {"on_each_member's_sign": {"agree": 3, "disagree": 0}, "on_each_pair's_order": {"agree": 2, "disagree": 0, "too_close_to_tell": 1}, "mean_difference": -0.0533, "mean_absolute_difference_as_percent_of_the_mean_size": 5.0, "mean_absolute_difference_in_changes_between_members_as_percent_of_their_mean_size": 18.8}}}, {"quantity": "the top's height over the separated reactants, with the site neutral, any molecule in the gas and any carrier at the band edge of the material that each member names, in eV", "methods_and_checks": [{"for": ["0%: a dangling bond on Si, backed by three O, with Si"], "about": "Plane-wave PAW DFT, with waves that fade out about a cutoff of 510 eV and end at 561, the one k-point (¼, ¼, ¼) and 0.01 eV of Gaussian smearing. A learned potential proposed each route, and r²SCAN and HSE06 each relaxed its ends and its elastic band, unless a member's note says otherwise. The other hybrids are single points on HSE06's path, and the other functionals on r²SCAN's. Each member has its own lowest route, so the partner atoms can differ, as well as what the series changes. A route has a start and an end. Each is this route's own local minimum, with the reactants or the products side by side, and their lowest form can lie well under it. A site alone was relaxed once from the clean stack's structure, with no search for lower forms. Against 10 measured activation energies of H₂'s reaction with dangling bonds and of the H's loss, with zero-point terms, HSE06 was 0.35 eV off on average (16% of their size). That missed our marks, but beat predicting no change between like cases. The others' mean misses were: HISS 0.36 eV (17%), r²SCAN 0.39 eV (18%). At the Si and Ge of a channel, its barriers counted from H₂ in the gas were on average 0.33 eV too low (21%), and its energies to free an H atom 0.48 eV too high (18%). Some of the measured barriers count from H₂ dissolved in the oxide, which could move that first error by 0.1 eV (6%) either way. Those are all in Si, SiGe, SiC or SiO₂, and no other material's, passivant's or step's energy was checked. On SiO₂ on Si(001) (model 3): The disorder of so small a cell leaves a built-in field of about 0.5 V/nm in the film, in HSE06, which shifts its levels with depth."}, {"for": ["25%: a dangling bond on Si, backed by three O, with Si₀.₇₅Ge₀.₂₅"], "about": "Plane-wave PAW DFT, with waves that fade out about a cutoff of 510 eV and end at 561, the one k-point (¼, ¼, ¼) and 0.01 eV of Gaussian smearing. A learned potential proposed each route, and r²SCAN and HSE06 each relaxed its ends and its elastic band, unless a member's note says otherwise. The other hybrids are single points on HSE06's path, and the other functionals on r²SCAN's. Each member has its own lowest route, so the partner atoms can differ, as well as what the series changes. A route has a start and an end. Each is this route's own local minimum, with the reactants or the products side by side, and their lowest form can lie well under it. A site alone was relaxed once from the clean stack's structure, with no search for lower forms. Against 10 measured activation energies of H₂'s reaction with dangling bonds and of the H's loss, with zero-point terms, HSE06 was 0.35 eV off on average (16% of their size). That missed our marks, but beat predicting no change between like cases. The others' mean misses were: HISS 0.36 eV (17%), r²SCAN 0.39 eV (18%). At the Si and Ge of a channel, its barriers counted from H₂ in the gas were on average 0.33 eV too low (21%), and its energies to free an H atom 0.48 eV too high (18%). Some of the measured barriers count from H₂ dissolved in the oxide, which could move that first error by 0.1 eV (6%) either way. Those are all in Si, SiGe, SiC or SiO₂, and no other material's, passivant's or step's energy was checked. On SiO₂ on strained Si₀.₇₅Ge₀.₂₅(001): The disorder of so small a cell leaves a built-in field of about 0.5 V/nm in the film, in HSE06, which shifts its levels with depth. The alloy's order has two planes of pure Si and two of half Ge in turn, which a trend with depth will follow. The three planes beside interface 2 have no Ge."}, {"for": ["50%: a dangling bond on Si, backed by three O, with Si₀.₅Ge₀.₅"], "about": "Plane-wave PAW DFT, with waves that fade out about a cutoff of 510 eV and end at 561, the one k-point (¼, ¼, ¼) and 0.01 eV of Gaussian smearing. A learned potential proposed each route, and r²SCAN and HSE06 each relaxed its ends and its elastic band, unless a member's note says otherwise. The other hybrids are single points on HSE06's path, and the other functionals on r²SCAN's. Each member has its own lowest route, so the partner atoms can differ, as well as what the series changes. A route has a start and an end. Each is this route's own local minimum, with the reactants or the products side by side, and their lowest form can lie well under it. A site alone was relaxed once from the clean stack's structure, with no search for lower forms. Against 10 measured activation energies of H₂'s reaction with dangling bonds and of the H's loss, with zero-point terms, HSE06 was 0.35 eV off on average (16% of their size). That missed our marks, but beat predicting no change between like cases. The others' mean misses were: HISS 0.36 eV (17%), r²SCAN 0.39 eV (18%). At the Si and Ge of a channel, its barriers counted from H₂ in the gas were on average 0.33 eV too low (21%), and its energies to free an H atom 0.48 eV too high (18%). Some of the measured barriers count from H₂ dissolved in the oxide, which could move that first error by 0.1 eV (6%) either way. Those are all in Si, SiGe, SiC or SiO₂, and no other material's, passivant's or step's energy was checked. On SiO₂ on strained Si₀.₅Ge₀.₅(001): The disorder of so small a cell leaves a built-in field of about 0.5 V/nm in the film, in HSE06, which shifts its levels with depth."}], "members": [{"member": "0%: a dangling bond on Si, backed by three O, with Si", "note": "In HSE06 the path passes a well of at least 0.41 eV, so it is more than one step, and only one of its tops was climbed. In r²SCAN the path passes a well of at least 0.38 eV, so it is more than one step, and only one of its tops was climbed.", "HSE06": 1.42, "HISS": 1.51, "r²SCAN": 1.16, "r²SCAN+rVV10": 1.02, "RPBE": 1.52}, {"member": "25%: a dangling bond on Si, backed by three O, with Si₀.₇₅Ge₀.₂₅", "note": "In r²SCAN another route's end, with the products placed otherwise, lies 0.08 eV under this one's, so the barrier from there is that much higher.", "HSE06": 1.42, "HISS": 1.51, "r²SCAN": 1.16, "r²SCAN+rVV10": 1.02, "RPBE": 1.52}, {"member": "50%: a dangling bond on Si, backed by three O, with Si₀.₅Ge₀.₅", "note": "In r²SCAN another route's start, with the reactants placed otherwise, lies 0.44 eV under this one's, so the barrier from there is that much higher.", "HSE06": 1.42, "HISS": 1.49, "r²SCAN": 1.15, "r²SCAN+rVV10": 1.0, "RPBE": 1.61}], "agreement": {"margin": 0.05, "all methods": {"on_each_member's_sign": {"agree": 3, "disagree": 0}, "on_each_pair's_order": {"agree": 0, "disagree": 0, "too_close_to_tell": 3}}, "HISS against HSE06": {"on_each_member's_sign": {"agree": 3, "disagree": 0}, "on_each_pair's_order": {"agree": 0, "disagree": 0, "too_close_to_tell": 3}, "mean_difference": 0.0833, "mean_absolute_difference_as_percent_of_the_mean_size": 5.9, "mean_absolute_difference_in_changes_between_members_as_percent_of_their_mean_size": null}, "r²SCAN against HSE06": {"on_each_member's_sign": {"agree": 3, "disagree": 0}, "on_each_pair's_order": {"agree": 0, "disagree": 0, "too_close_to_tell": 3}, "mean_difference": -0.263, "mean_absolute_difference_as_percent_of_the_mean_size": 18.5, "mean_absolute_difference_in_changes_between_members_as_percent_of_their_mean_size": null}, "r²SCAN+rVV10 against HSE06": {"on_each_member's_sign": {"agree": 3, "disagree": 0}, "on_each_pair's_order": {"agree": 0, "disagree": 0, "too_close_to_tell": 3}, "mean_difference": -0.407, "mean_absolute_difference_as_percent_of_the_mean_size": 28.6, "mean_absolute_difference_in_changes_between_members_as_percent_of_their_mean_size": null}, "RPBE against HSE06": {"on_each_member's_sign": {"agree": 3, "disagree": 0}, "on_each_pair's_order": {"agree": 0, "disagree": 0, "too_close_to_tell": 3}, "mean_difference": 0.13, "mean_absolute_difference_as_percent_of_the_mean_size": 9.2, "mean_absolute_difference_in_changes_between_members_as_percent_of_their_mean_size": null}}}, {"quantity": "the reaction energy between the separated reactants and products, in eV", "methods_and_checks": [{"for": ["0%: a dangling bond on Si, backed by three O, with Si"], "about": "Plane-wave PAW DFT, with waves that fade out about a cutoff of 510 eV and end at 561, the one k-point (¼, ¼, ¼) and 0.01 eV of Gaussian smearing. A learned potential proposed each route, and r²SCAN and HSE06 each relaxed its ends and its elastic band, unless a member's note says otherwise. The other hybrids are single points on HSE06's path, and the other functionals on r²SCAN's. Each member has its own lowest route, so the partner atoms can differ, as well as what the series changes. A route has a start and an end. Each is this route's own local minimum, with the reactants or the products side by side, and their lowest form can lie well under it. A site alone was relaxed once from the clean stack's structure, with no search for lower forms. Against 10 measured activation energies of H₂'s reaction with dangling bonds and of the H's loss, with zero-point terms, HSE06 was 0.35 eV off on average (16% of their size). That missed our marks, but beat predicting no change between like cases. The others' mean misses were: HISS 0.36 eV (17%), r²SCAN 0.39 eV (18%). At the Si and Ge of a channel, its barriers counted from H₂ in the gas were on average 0.33 eV too low (21%), and its energies to free an H atom 0.48 eV too high (18%). Some of the measured barriers count from H₂ dissolved in the oxide, which could move that first error by 0.1 eV (6%) either way. Those are all in Si, SiGe, SiC or SiO₂, and no other material's, passivant's or step's energy was checked. On SiO₂ on Si(001) (model 3): The disorder of so small a cell leaves a built-in field of about 0.5 V/nm in the film, in HSE06, which shifts its levels with depth."}, {"for": ["25%: a dangling bond on Si, backed by three O, with Si₀.₇₅Ge₀.₂₅"], "about": "Plane-wave PAW DFT, with waves that fade out about a cutoff of 510 eV and end at 561, the one k-point (¼, ¼, ¼) and 0.01 eV of Gaussian smearing. A learned potential proposed each route, and r²SCAN and HSE06 each relaxed its ends and its elastic band, unless a member's note says otherwise. The other hybrids are single points on HSE06's path, and the other functionals on r²SCAN's. Each member has its own lowest route, so the partner atoms can differ, as well as what the series changes. A route has a start and an end. Each is this route's own local minimum, with the reactants or the products side by side, and their lowest form can lie well under it. A site alone was relaxed once from the clean stack's structure, with no search for lower forms. Against 10 measured activation energies of H₂'s reaction with dangling bonds and of the H's loss, with zero-point terms, HSE06 was 0.35 eV off on average (16% of their size). That missed our marks, but beat predicting no change between like cases. The others' mean misses were: HISS 0.36 eV (17%), r²SCAN 0.39 eV (18%). At the Si and Ge of a channel, its barriers counted from H₂ in the gas were on average 0.33 eV too low (21%), and its energies to free an H atom 0.48 eV too high (18%). Some of the measured barriers count from H₂ dissolved in the oxide, which could move that first error by 0.1 eV (6%) either way. Those are all in Si, SiGe, SiC or SiO₂, and no other material's, passivant's or step's energy was checked. On SiO₂ on strained Si₀.₇₅Ge₀.₂₅(001): The disorder of so small a cell leaves a built-in field of about 0.5 V/nm in the film, in HSE06, which shifts its levels with depth. The alloy's order has two planes of pure Si and two of half Ge in turn, which a trend with depth will follow. The three planes beside interface 2 have no Ge."}, {"for": ["50%: a dangling bond on Si, backed by three O, with Si₀.₅Ge₀.₅"], "about": "Plane-wave PAW DFT, with waves that fade out about a cutoff of 510 eV and end at 561, the one k-point (¼, ¼, ¼) and 0.01 eV of Gaussian smearing. A learned potential proposed each route, and r²SCAN and HSE06 each relaxed its ends and its elastic band, unless a member's note says otherwise. The other hybrids are single points on HSE06's path, and the other functionals on r²SCAN's. Each member has its own lowest route, so the partner atoms can differ, as well as what the series changes. A route has a start and an end. Each is this route's own local minimum, with the reactants or the products side by side, and their lowest form can lie well under it. A site alone was relaxed once from the clean stack's structure, with no search for lower forms. Against 10 measured activation energies of H₂'s reaction with dangling bonds and of the H's loss, with zero-point terms, HSE06 was 0.35 eV off on average (16% of their size). That missed our marks, but beat predicting no change between like cases. The others' mean misses were: HISS 0.36 eV (17%), r²SCAN 0.39 eV (18%). At the Si and Ge of a channel, its barriers counted from H₂ in the gas were on average 0.33 eV too low (21%), and its energies to free an H atom 0.48 eV too high (18%). Some of the measured barriers count from H₂ dissolved in the oxide, which could move that first error by 0.1 eV (6%) either way. Those are all in Si, SiGe, SiC or SiO₂, and no other material's, passivant's or step's energy was checked. On SiO₂ on strained Si₀.₅Ge₀.₅(001): The disorder of so small a cell leaves a built-in field of about 0.5 V/nm in the film, in HSE06, which shifts its levels with depth."}], "members": [{"member": "0%: a dangling bond on Si, backed by three O, with Si", "note": "In HSE06 the path passes a well of at least 0.41 eV, so it is more than one step, and only one of its tops was climbed. In r²SCAN the path passes a well of at least 0.38 eV, so it is more than one step, and only one of its tops was climbed.", "HSE06": -1.29, "HISS": -1.36, "r²SCAN": -1.48, "r²SCAN+rVV10": -1.52, "RPBE": -1.2}, {"member": "25%: a dangling bond on Si, backed by three O, with Si₀.₇₅Ge₀.₂₅", "note": "In r²SCAN another route's end, with the products placed otherwise, lies 0.08 eV under this one's, so the barrier from there is that much higher.", "HSE06": -1.29, "HISS": -1.36, "r²SCAN": -1.48, "r²SCAN+rVV10": -1.52, "RPBE": -1.2}, {"member": "50%: a dangling bond on Si, backed by three O, with Si₀.₅Ge₀.₅", "note": "In r²SCAN another route's start, with the reactants placed otherwise, lies 0.44 eV under this one's, so the barrier from there is that much higher.", "HSE06": -1.29, "HISS": -1.37, "r²SCAN": -1.48, "r²SCAN+rVV10": -1.52, "RPBE": -1.2}], "agreement": {"margin": 0.05, "all methods": {"on_each_member's_sign": {"agree": 3, "disagree": 0}, "on_each_pair's_order": {"agree": 0, "disagree": 0, "too_close_to_tell": 3}}, "HISS against HSE06": {"on_each_member's_sign": {"agree": 3, "disagree": 0}, "on_each_pair's_order": {"agree": 0, "disagree": 0, "too_close_to_tell": 3}, "mean_difference": -0.0733, "mean_absolute_difference_as_percent_of_the_mean_size": 5.7, "mean_absolute_difference_in_changes_between_members_as_percent_of_their_mean_size": null}, "r²SCAN against HSE06": {"on_each_member's_sign": {"agree": 3, "disagree": 0}, "on_each_pair's_order": {"agree": 0, "disagree": 0, "too_close_to_tell": 3}, "mean_difference": -0.19, "mean_absolute_difference_as_percent_of_the_mean_size": 14.7, "mean_absolute_difference_in_changes_between_members_as_percent_of_their_mean_size": null}, "r²SCAN+rVV10 against HSE06": {"on_each_member's_sign": {"agree": 3, "disagree": 0}, "on_each_pair's_order": {"agree": 0, "disagree": 0, "too_close_to_tell": 3}, "mean_difference": -0.23, "mean_absolute_difference_as_percent_of_the_mean_size": 17.8, "mean_absolute_difference_in_changes_between_members_as_percent_of_their_mean_size": null}, "RPBE against HSE06": {"on_each_member's_sign": {"agree": 3, "disagree": 0}, "on_each_pair's_order": {"agree": 0, "disagree": 0, "too_close_to_tell": 3}, "mean_difference": 0.09, "mean_absolute_difference_as_percent_of_the_mean_size": 7.0, "mean_absolute_difference_in_changes_between_members_as_percent_of_their_mean_size": null}}}]}